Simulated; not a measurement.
{"formula": "CaScIrO6", "space_group": "P-31c", "property": "surface energy and work function", "of": {"face": "(1 0 -1 0)", "termination": "Sc (out of ScIrO2), with 2 O at 0.20 Å, IrO2 (out of ScIrO2) at 1.47 Å and 2 O at 2.91 Å beneath it as cut"}, "method": {"name": "r²SCAN on a slab", "program": "dft", "known_error": "In our r²SCAN tests on four faces of Fe and Ni, work functions were 0.25 to 1.0 eV too low, and Fe's mean surface energy matched measurement; other magnets' are untested."}, "notes": ["The slab was started in the crystal's magnetic order, and no other was tried at the face.", "The surface stress is rough: in our test on one face of a metal, it went from 0.8 to 1.9 N/m with the mesh and the thickness.", "The moments are sizes, for each element's outermost atoms, however deep those lie. Each is within a sphere whose radius is about 0.4 of its atom's shortest bond, so a change in that bond at the face changes the value by that alone.", "The cut isn't flat, but goes round some atoms.", "The cut breaks 7.8 Ca–O (2.36 Å) and 7.8 Sc–O (2.09 Å) bonds per nm², for the two new faces together.", "The slab is bare and stoichiometric. A learned potential (PET-OMat) chose its cut and starting positions, from which r²SCAN relaxed it. A reconstruction may have been missed, and no other thickness was tried.", "The values leave out spin–orbit coupling.", "The remaining notes are on the crystal's structure and ground state.", "Without a U, r²SCAN can turn an insulating oxide or halide with moments into a metal.", "The magnetic orders were compared without spin–orbit coupling, which is strong on Ir, and can change which is lowest.", "r²SCAN can give a metal moments that are too large, or that the real one lacks, and can choose the wrong order."], "caution": "The crystal's structure or ground state is in some doubt; see the notes after the results.", "values": {"surface_energy_J_per_m2": 0.99, "work_function_eV": 5.31, "tensile_surface_stress_averaged_over_directions_N_per_m": 0.0, "outer_atoms_move_out_from_slab_middle_A": {"Sc": -0.28}, "moment_within_spheres_of_topmost_atoms_μB": {"Ir": 1.0}, "their_moment_within_spheres_in_the_crystal_μB": {"Ir": 0.79}}, "structure": {"cell": {"a": 5.27, "c": 9.759}, "sites": [["Ca", "2b", 0, 0, 0], ["Sc", "2c", "1/3", "2/3", 0.25], ["Ir", "2d", "2/3", "1/3", 0.25], ["O", "12i", 0.0279, 0.3771, 0.6409]], "relaxed_in": "r²SCAN", "starting_structure": "a calculated one from the Alexandria database", "slab": {"atoms": 54, "thickness_A": 13.7, "surface_cell": {"a": 5.27, "b": 9.76, "gamma": 90.0}}}, "ground_state": {"method": "r²SCAN", "program": "dft", "energy_above_hull_meV_per_atom": 92, "magnetic_order": "ferromagnetic"}, "notes_on_the_results": {"notes": ["The remaining notes are on the crystal's structure and ground state.", "The Ir ions lie on a symmetry axis and, by a rough count from the net moment, may have their d level partly filled. Uniform strains that split it led to no clearly lower state, but no run started from a Jahn–Teller distortion that alternates from ion to ion. So r²SCAN could have missed a gap that needs such a distortion, or an order of the orbitals or charges."]}, "run_times": {"this_property": ["The learned potential PET-OMat, first guess at the structure, which DFT may not use (18 atoms): 36 s on 4 vCPUs (AMD EPYC).", "The learned potential PET-OMat, screening and relaxations of candidate slabs, 4 runs: from 93 s (at most 96 atoms, 1 face) to 7.0 min (at most 96 atoms, 11 faces) on 16 vCPUs (AMD EPYC), summing to 17 min.", "r²SCAN relaxation in a fixed cell, 5 runs (spin-polarised, cell with vacuum): from 77 s (36 atoms, 49 k-points, 5 steps) to 4.7 min (72 atoms, 21 k-points, 9 steps) on 16 vCPUs, summing to 16 min.", "r²SCAN single point, 9 runs (spin-polarised): from 19 s (18 atoms, 847 k-points) to 9.8 min (72 atoms, 55 k-points, cell with vacuum) on 16 vCPUs, summing to 30 min.", "Together these used 17 vCPU-hours.", "These runs were for 5 cuts of its faces together."]}}